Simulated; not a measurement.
{"material": "amorphous Si₃N₄", "defect": "interstitial Na", "method": "These results are calculated by density functional theory, in the hybrid HSE06 unless a key names another functional. The film is modelled by 6 periodic cells, with no surface, which were chosen from 32 for a low energy, a wide gap and few dangling bonds. First learned NEP potentials quenched them from the melt at about 20 K/ps and a chosen density, with springs against gas molecules, and the learned PET-MAD-S 1.6 annealed those. r²SCAN then aged each by keeping whichever of over 100 local disturbances lowered it, and r²SCAN+rVV10 relaxed it to zero stress. Plain r²SCAN then relaxed its atoms once more. Each site is a random hollow of a cell. The film only relaxes about the defect, and isn't melted or annealed with it, so an impurity that was there during growth may be bonded otherwise. The search can move the defect by a bond or more, and to another place at each charge. Our plane-wave PAW DFT code relaxed each charge at fixed volume and spin, first in r²SCAN (500 eV) from distorted starts and from the neighbouring charges' structures, and then in HSE06 (450 eV) from the best of those, at Γ. Spin–orbit coupling and zero-point motion are left out. Charged cells have Kumagai and Oba's correction, and vertical levels that of Gake et al., both in our own code, with the film's dielectric constants from perturbation theory in r²SCAN, at Γ in one to three of its cells.", "known_error": "In our tests, mostly on vacancies, H and main-group guests in oxides and nitrides, a site's thermodynamic level in HSE06 moved by 0.05 eV in VASP at the same structures (root mean square), by 0.2 in a cell four times as large, and by 0.2 with 60% more starts, which moved a mean of six sites by 0.1. Most hardly moved, and a few by 1 eV or more. Those starts moved HSE06's vertical levels by 0.4 eV, and formation energies in both HSE06 and r²SCAN by 0.2, apart from two sites in Si₃N₄. Where we compared them, HSE06's gaps of such cells lay from about 1.5 eV under measured ones (SiO₂ and AlN) to about 1 over (Nb₂O₅), so whether a level near an edge is in a real film's gap isn't settled.", "check_against_measurements": "We found no measured level of an identified defect in an amorphous nitride. In HSE06, eleven vertical levels in amorphous oxides were 0.9 eV from measured absorption, photoemission and detrapping energies (root mean square), which misses our bar of 0.6, though an absorption also has the attraction that these leave out. The error in a change was 1.2 eV, against 2.1 for predicting none. HSE06's thermodynamic levels in two silicate glasses failed against redox potentials in melts: under 80% of pairs were in order, and changes were worse than predicting none. A melt compensates each charge and these cells don't, and the errors follow the defect's charge, by about 1 eV for each unit.", "definitions": "A level is the Fermi level at which two relaxed charges are equal in energy, whatever barrier lies between them. A vertical level keeps the atoms of its first charge, and has no attraction between electron and hole. Each method's edges are its own highest filled and lowest empty levels of the same cell with nothing added. They can be tail states, and they and the film's own traps can lie on the miscoordinated atoms that a fast quench leaves. U is the level at which a charge gains an electron less that at which it loses one. It is given only at sites where every carrier is on or beside the defect, and the spin on the Na changes in both steps with no bond between anions made or broken, so its mean needn't be the difference of the mean levels. A carrier counts as spread if under about half of it lies in a sphere of 15 atoms' volume. So small a cell can't hold a shallow, hydrogen-like state. A state with no unpaired electron is spin-restricted. Each method has its own state of each charge, which is the lowest that it found, except that one with a spread carrier has to be 0.7 eV lower to count, and one with a carrier trapped elsewhere 0.5 eV. Charges that weren't tried can be lower, as the film itself can trap further carriers. A bond is any contact within 0.45 Å of the covalent radii's sum that no third atom bridges at over 80°. Formation energies have the Fermi level at the method's own valence edge, and exchange atoms with bcc Na. They leave out what the glass itself gained, where undoing the defect shows a gain. If the Na held all the change, its formal valence would be the charge. An atom's spin or share is that in its Voronoi cell.", "charges_tried": ["+1", "0"], "site": "5 of 6", "place_angstrom": [6.69, 7.08, 3.46], "the_host_cells_atoms_by_number_of_bonds_in_r2scan": {"N": {"3": 62, "4": 2}, "Si": {"4": 46, "5": 2}}, "structure_before_relaxing_made_from_the_r2scan_host": {"lattice_angstrom": [[10.525, -0.231, 0.111], [-0.231, 10.888, -0.115], [0.111, -0.115, 10.634]], "positions_angstrom": {"N1": [6.14, 2.13, 5.63], "N2": [4.15, 8.65, 9.41], "N3": [0.0, 9.87, 6.11], "N4": [9.1, 1.1, 1.69], "N5": [2.66, 4.14, 2.03], "N6": [0.7, 3.73, 5.88], "N7": [0.6, 5.98, 2.21], "N8": [2.1, 9.37, 7.78], "N9": [10.3, 8.04, 4.06], "N10": [5.44, 8.87, 4.57], "N11": [0.12, 5.37, 7.87], "N12": [2.52, 6.54, 8.42], "N13": [10.25, 6.74, 10.46], "N14": [2.95, 8.1, 3.12], "N15": [2.86, 10.4, 5.28], "N16": [4.92, 2.4, 8.09], "N17": [0.61, 7.28, 6.35], "N18": [9.26, -0.08, 9.71], "N19": [9.66, 2.34, 9.97], "N20": [4.09, 3.38, 10.2], "N21": [3.01, 10.22, 1.38], "N22": [3.93, 6.18, 0.25], "N23": [1.98, 7.76, 0.43], "N24": [7.97, 9.68, 3.12], "N25": [8.22, 8.2, 5.68], "N26": [0.35, 0.19, 3.72], "N27": [6.12, 10.61, 1.55], "N28": [1.26, 1.12, 6.49], "N29": [5.15, 4.62, 6.05], "N30": [10.47, 2.83, 3.38], "N31": [7.03, 5.16, 3.85], "N32": [1.1, 1.26, 0.99], "N33": [8.49, 5.02, 9.68], "N34": [3.44, 2.35, 5.84], "N35": [2.41, 1.85, 3.49], "N36": [1.78, 5.57, 4.56], "N37": [8.13, 8.81, 0.47], "N38": [6.83, 9.54, 8.66], "N39": [6.42, 5.4, 0.99], "N40": [5.69, 7.95, 1.97], "N41": [5.95, 7.3, 7.39], "N42": [8.55, 3.98, 1.61], "N43": [3.24, 7.78, 5.89], "N44": [8.38, 3.35, 5.62], "N45": [6.32, 7.19, 10.03], "N46": [8.67, 6.76, 2.26], "N47": [4.72, 10.14, 7.23], "N48": [7.15, 2.58, 10.06], "N49": [4.84, 0.74, 3.73], "N50": [4.03, 1.66, 1.36], "N51": [7.44, 1.88, 3.26], "N52": [3.21, 0.65, 9.47], "N53": [7.64, 5.71, 6.67], "N54": [7.04, 10.66, 5.75], "N55": [5.97, 4.81, 8.76], "N56": [2.23, 3.36, 8.13], "N57": [9.67, 5.49, 4.77], "N58": [7.55, 1.21, 7.78], "N59": [4.93, 3.42, 3.47], "N60": [4.44, 6.27, 3.86], "N61": [1.66, 4.91, 10.36], "N62": [8.75, 7.65, 8.43], "N63": [0.15, 9.09, 1.59], "N64": [9.34, 1.27, 5.51], "Si65": [6.0, 5.54, 7.22], "Si66": [1.6, 10.38, 6.49], "Si67": [8.34, 9.19, 9.41], "Si68": [9.95, 9.41, 3.14], "Si69": [3.11, 4.68, 0.42], "Si70": [2.07, 8.8, 1.75], "Si71": [3.39, 1.04, 4.69], "Si72": [2.76, 0.76, 0.57], "Si73": [5.68, 3.25, 9.38], "Si74": [6.94, 5.61, 9.91], "Si75": [6.44, 10.62, 7.35], "Si76": [1.4, 4.75, 3.05], "Si77": [4.68, 0.23, 2.08], "Si78": [8.56, 3.54, 10.53], "Si79": [7.62, 5.35, 2.2], "Si80": [7.73, 0.42, 2.46], "Si81": [8.31, 1.43, 9.26], "Si82": [0.03, 0.45, 5.46], "Si83": [3.52, 10.02, 8.53], "Si84": [10.05, 1.04, 0.24], "Si85": [0.92, 6.4, 0.55], "Si86": [4.72, 7.88, 3.34], "Si87": [3.43, 2.38, 8.95], "Si88": [5.4, 6.75, 0.8], "Si89": [5.9, 2.08, 3.99], "Si90": [7.67, 7.37, 7.05], "Si91": [4.92, 2.91, 6.47], "Si92": [7.75, 1.63, 6.09], "Si93": [7.14, 9.31, 4.81], "Si94": [3.21, 7.25, 9.87], "Si95": [9.61, 6.15, 8.97], "Si96": [9.91, 2.84, 5.18], "Si97": [3.59, 2.8, 2.58], "Si98": [9.41, 7.81, 1.01], "Si99": [4.15, 9.3, 5.74], "Si100": [8.1, 4.95, 5.23], "Si101": [0.47, 5.53, 5.91], "Si102": [5.34, 4.91, 4.3], "Si103": [8.87, 2.61, 2.54], "Si104": [2.08, 7.7, 7.17], "Si105": [0.91, 1.52, 2.78], "Si106": [9.96, 6.51, 3.39], "Si107": [2.89, 6.87, 4.43], "Si108": [6.92, 9.07, 1.65], "Si109": [1.61, 4.97, 8.63], "Si110": [10.02, 8.13, 5.72], "Si111": [5.72, 8.21, 8.82], "Si112": [1.89, 2.71, 6.55], "Na113": [6.69, 7.08, 3.46]}}, "gap_in_hse06_ev": 4.1, "gap_in_r2scan_ev": 3.12, "levels": [{"charges": "+1/0", "above_valence_edge_in_hse06_ev": 2.61, "below_conduction_edge_in_hse06_ev": 1.49, "above_valence_edge_in_r2scan_ev": 1.92, "notes_on_hse06": ["Here a carrier lies mainly on the film's atoms beyond the defect's first neighbours at charge 0, in a trap that the film has anyway or that the defect made."]}], "states_in_hse06": [{"charge": "+1", "unpaired_electrons": 0, "lowest_of_the_charges_tried_at_fermi_levels": "below 2.61 eV", "formation_energy_in_r2scan_ev": -0.44, "correction_included_in_hse06_ev": 0.34, "bonds_of_the_added_Na": "N at 2.16, N at 2.30, N at 2.36, N at 2.48, N at 2.58, N at 2.77, N at 2.81 Å", "unpaired_electrons_tried_in_either_method": [0], "starts": {"HSE06": 1, "r²SCAN": 8}, "largest_force_ev_per_angstrom": 0.053, "relaxed_positions_of_atoms_that_moved_over_0.15_angstrom": {"N31": [7.04, 5.01, 3.82], "Si93": [7.12, 9.48, 4.84], "Na113": [7.12, 7.16, 4.02]}}, {"charge": "0", "unpaired_electrons": 1, "carriers": "some trapped elsewhere in the film", "lowest_of_the_charges_tried_at_fermi_levels": "above 2.61 eV", "formation_energy_in_r2scan_ev": 1.48, "bonds_of_the_added_Na": "N at 2.17, N at 2.30, N at 2.34, N at 2.54, N at 2.56, N at 2.74, N at 2.80 Å", "atoms_with_most_spin": [{"atom": "Si76", "spin": 0.57, "from_the_added_atom_angstrom": 5.6, "bonds": "N at 1.75, N at 1.76, N at 1.78 Å"}], "other_minima": [{"uncorrected_energy_over_this_in_hse06_ev": 0.15, "unpaired_electrons": 1}], "unpaired_electrons_tried_in_either_method": [1], "starts": {"HSE06": 3, "r²SCAN": 14}, "largest_force_ev_per_angstrom": 0.012, "relaxed_positions_of_atoms_that_moved_over_0.15_angstrom": {"N4": [8.97, 1.01, 1.6], "N5": [2.83, 4.26, 2.02], "N30": [10.22, 2.54, 3.43], "N36": [1.86, 5.7, 4.66], "N64": [9.32, 1.23, 5.66], "Si76": [1.59, 4.82, 3.13], "Si93": [7.12, 9.47, 4.84], "Na113": [7.19, 7.17, 3.99]}}]}